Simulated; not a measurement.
{"formula": "CaMg(AsO4)F", "space_group": "C2/c", "property": "point defect", "of": {"defect": "Li on Mg's site"}, "method": {"name": "r²SCAN supercell at one k-point, searched from several starting structures in PBEsol, relaxed in VASP, given its energies by single points in our DFT code, corrected for its size, and set against HSE06's band edges", "program": "VASP 6.6.1 for the supercells' structures, with our DFT code for their energies, our DFT code for the band edges and the permittivity, and pydefect 0.10.1 for the correction", "known_error": "Twenty-four acceptors' levels were 0.26 eV from measured ones on average, and mostly too deep, and localised holes were up to 0.8 eV too deep; formation energies were 0.5 eV off for Schottky and Frenkel pairs, nearly all in halides, and a like calculation of neutral oxygen vacancies was 0.8 eV off. All those tests but the oxygen vacancies' had VASP's energies for the supercells, and not our DFT code's. The cells weren't relaxed again in our DFT code, which would usually change the energies only slightly. A capture's relaxation and emission peak are more sensitive to that."}, "notes": ["Charges from +3 to −1 were calculated, in a supercell of 80 atoms whose images lie 10.0 Å apart. There, at one mean-value k-point, away from Γ, VASP relaxed 14 defect structures with PBEsol, and then, with r²SCAN, the best at each charge that the defect held. A relaxation stops, often at its first step in the second functional, once it is predicted to gain under 4 meV more in the first or 8 meV in the second, and that gain is counted. One that runs out of steps may have up to 50 meV left. The size correction (after Kumagai and Oba) uses a static permittivity of 7.9 to 15.1 by axis.", "The remaining notes are on the crystal's structure and ground state.", "The gap in r²SCAN is typically 20 to 30% too narrow, by our tests."], "caution": "Some of these results are doubtful; see the notes after them.", "values": {"host_band_gap_eV": 6.32, "stable_charges": null, "transition_levels": [{"charges": "+2/+1", "above_valence_band_eV": null, "below_conduction_band_eV": null}, {"charges": "+1/0", "above_valence_band_eV": null, "below_conduction_band_eV": null}, {"charges": "0/-1", "above_valence_band_eV": 1.83, "below_conduction_band_eV": 4.48, "kind": "hole localised at the defect"}], "formation_energy_with_fermi_level_at_valence_band_top_eV": {"+3": null, "+2": null, "+1": null, "0": 1.78, "-1": 3.61}, "formation_energy_with_fermi_level_in_mid_gap_eV": 0.45, "growth_for_these_energies": {"favours_the_defect": "most", "chemical_potentials_from_elements_at_0_K_eV": {"Li": -3.4, "Mg": -5.68}, "in_equilibrium_with": ["O₂ gas at 1000 K and 1 bar", "solid CaF₂ from the Materials Project", "solid Ca₅(AsO₄)₃F from the Materials Project", "solid CaAs₂O₆ from the Materials Project", "solid Li₃AsO₄ from the Materials Project"]}, "unpaired_electrons": {"+2": null, "+1": 0, "0": 1, "-1": 0}, "capture_of_a_carrier": {"charge_before": 0, "captures": "electron", "zero_phonon_line_eV": 4.48, "relaxation_energy_eV": 1.6, "mean_phonon_energy_meV": 61, "huang_rhys_factor": 26.0, "classical_barrier_to_nonradiative_capture_eV": 1.3, "emission_peak_if_radiative_eV": 2.88, "emission_width_at_300_K_eV": 0.81}}, "structure": {"cell": {"a": 6.698, "b": 8.944, "c": 7.066, "beta": 113.42}, "sites": [["Ca", "4e", 0, 0.3322, 0.25], ["Mg", "4a", 0, 0, 0], ["As", "4e", 0, 0.6787, 0.25], ["O", "8f", 0.1133, 0.2151, 0.6203], ["O", "8f", 0.179, 0.438, 0.9231], ["F", "4e", 0, 0.0818, 0.25]], "relaxed_in": "r²SCAN", "starting_structure": "a measured one from the Crystallography Open Database"}, "ground_state": {"method": "r²SCAN", "program": "our DFT code", "energy_above_hull_meV_per_atom": 0, "magnetic_order": "none"}, "notes_on_the_results": {"notes": ["Aligned by the mean electrostatic potential, HSE06's valence-band top lies 0.83 eV below r²SCAN's, and its conduction-band bottom 0.39 eV above r²SCAN's, whose gap is 5.10 eV with the supercell's settings. Unless it is said below, a deep level stays put while those edges move, so its depth changes by that edge's shift.", "The formation energies and levels are from single points in our DFT code with r²SCAN, at the same k-point, on the structures that VASP relaxed: the perfect cell's and the defect's at charges of +3, +2, +1, 0 and −1, and also as the trapped hole distorts it. The elements' energies are our DFT code's too, as the chemical potentials are. The structures, the spins, the orbitals that decide which states count and the relaxation that follows a capture are VASP's. So are r²SCAN's own gap and band edges above, and the energy by which the perfect crystal traps a carrier, which therefore compares only roughly with the energies here.", "At the level (0/−1) the hole is localised on a single O (one with 1 As, 2 Ca and 1 Li neighbours). Its energy is taken from the orbital that it empties, in the distorted cell with that orbital filled, since r²SCAN would spread it out, and moves with the valence-band top from r²SCAN to HSE06.", "At a charge of −1, it has 2 F at 1.86 Å and 4 O at 2.14 to 2.21 Å, where Mg had 2 F at 1.91 Å and 4 O at 2.07 to 2.12 Å. At a charge of +2, with one unpaired electron and 88% of the atoms' spin on two O, it has 1 F at 1.76 Å and 3 O at 1.98 to 2.17 Å, where Mg had 2 F at 1.91 Å and 4 O at 2.07 to 2.12 Å (of which 1 O is now 3.07 Å away and 1 F is now 2.47 Å away), and lies 0.3 Å off the site, and one F atom has moved 3.2 Å off its site. At a charge of 0 the defect has the localised hole. 82% of its orbital is on one O. The O's bond to As, of 1.69 Å, lengthens by 0.08 Å, its bond to Li, of 2.14 Å, lengthens by 0.23 Å, and its 2 bonds to Ca, of 2.44 to 2.94 Å, lengthen by between 0.16 and 0.43 Å. The O moves 0.22 Å relative to those neighbours.", "At a charge of +3 it or the atoms near it can rearrange, but the best such structure that was found didn't come out stable: it has 1 F at 1.76 Å and 3 O at 1.93 to 2.16 Å, where Mg had 2 F at 1.91 Å and 4 O at 2.07 to 2.12 Å (of which 1 O is now 2.86 Å away and 1 F is now 2.53 Å away), and lies 0.4 Å off the site, and one F atom has moved 3.3 Å off its site.", "At a charge of 0 the defect can capture an electron from the conduction-band bottom, which frees 4.48 eV. The atoms then move, by 3.5 amu^½ Å in mass-weighted distance, and give 1.60 eV to phonons, so the emission peaks at 2.88 eV. Of that relaxation, 0.48 eV is the correction for the cell's size, mostly for the ions' polarisation beyond it. The motion and its forces are only those within the cell. By the forces that set off that motion, the phonons' mean energy is 61 meV, and so the Huang–Rhys factor is 26. That makes the band 0.74 eV wide at half its height in the cold, and 0.81 eV at 300 K. The two states' parabolas cross 1.3 eV up, which is the classical barrier to capture without light. Any error in HSE06's gap passes into these energies. Stiff modes rule the phonons' mean energy, so the Huang–Rhys factor is a lower bound. The electron is taken from its band's edge, though by this method it first traps itself in this crystal, by 0.97 eV, which would lower the zero-phonon line by as much. In our tests in GaN, this method's emission peaks were 0.15 to 0.9 eV too low.", "Where this defect's charge is +3, +2 or +1, an atom has left its site, or a carrier lies some way off, so the defect has no clear centre. The size correction's point charge is then put at whichever of several places, among the defect's parts, makes the correction largest. One point charge describes so extended a defect only roughly, so those energies and their levels are less sure.", "The closed shell at a charge of +1 came out unstable beside a stable open one, from whose structure it wasn't started. So a lower form or spin of it may have been missed, and its energy and levels aren't settled. By this method a hole also traps itself in the perfect crystal, by 1.13 eV, so no more than the rest of its depth binds it to the defect.", "These numbers aren't settled, and are only for information. With the Fermi level at the valence-band top, the formation energy came out at 2.20 eV at a charge of +1.", "F₂ and O₂ are taken as no richer than at 1000 K and 1 bar, and all else is at 0 K. With the Fermi level less than 2.70 eV below the conduction-band bottom its energy is below zero, so it would form until it had pushed the Fermi level back.", "The size correction reaches 1.7 eV, so the energy at a charge of +3 is less sure. Its structure at a charge of +1 isn't described here, and may differ by bonds that are broken or made. Only the nearest neighbours are listed, so longer bonds may be left out. HSE06 often makes so wide a gap too narrow, by a few tenths of an eV or, in the widest, by over 2 eV, so levels may lie further from one edge or both than is given, and one just inside the true gap may be missed. The edges' error also passes into the formation energies of charged states, and of those with a shallow or localised carrier.", "At one or more charges, the potentials at the distant atoms, on which the correction for the supercell's size is aligned, disagree among themselves. So that correction is unusually uncertain there, and the values that it's likeliest to spoil aren't given.", "With two or more holes, this defect may have a lower structure than the search found, since the atoms around it can then bond or move in more ways than were tried. So the values that this is likeliest to change aren't given, and the others are for the structures that were found."]}, "run_times": {"this_property": ["Our DFT code, r²SCAN single point, 8 runs: from 9 s (16 atoms, 48 k-points) to 1.8 min (80 atoms, 1 k-point, spin-polarised) on 4 vCPUs, summing to 7.7 min.", "Our DFT code, HSE06 single point (16 atoms, 30 k-points): 32 s on 16 vCPUs (AMD EPYC).", "Our DFT code, r²SCAN single point with band energies, 2 runs (16 atoms, 120 k-points): 16 s (bands at 4 k-points) and 31 s (bands at 15 k-points) on 4 vCPUs.", "Our DFT code, r²SCAN DFPT Γ-point phonons, permittivity and Born charges with their ground state (16 atoms, 48 k-points, further k-points of its own for the field's response): 23 s on 16 vCPUs (AMD EPYC).", "pydefect, finite-size charge corrections, 26 runs: 2 to 3 s each on 4 vCPUs, summing to 64 s.", "Its runs, timed or not, include those on the perfect crystal, and any on an element, but not those behind its hull of competing phases."]}}